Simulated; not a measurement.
{"formula": "Cr2IrN", "space_group": "R3m", "property": "altermagnetism and spin splitting", "method": {"name": "r²SCAN", "program": "dft", "known_error": "Its classing of a given order agreed with a second analysis for all 137 antiferromagnets in our tests, so it is as sure as the calculated order and structure."}, "notes": ["The values leave out spin–orbit coupling.", "The remaining notes are on the crystal's structure and ground state.", "r²SCAN can give a metal moments that are too large, or that the real one lacks, and can choose the wrong order."], "caution": "The crystal's structure or ground state is in some doubt; see the notes after the results.", "values": {"is_altermagnet": false, "largest_spin_moment_within_a_sphere_μB": 2.22}, "structure": {"cell": {"a": 2.767, "c": 20.135}, "sites": [["Cr", "3a", 0, 0, 0], ["Cr", "3a", 0, 0, 0.2121], ["Ir", "3a", 0, 0, 0.4405], ["N", "3a", 0, 0, 0.6048]], "relaxed_in": "r²SCAN", "starting_structure": "a calculated one from the Alexandria database"}, "ground_state": {"method": "r²SCAN", "program": "dft", "energy_above_hull_meV_per_atom": 110, "magnetic_order": "antiferromagnetic"}, "notes_on_the_results": {"notes": ["In the calculated order, spins are opposed in 2/3 of the Cr1–Cr1 pairs at 2.77 Å and in 2/3 of the Cr2–Cr2 pairs at 2.77 Å. An element's sites are numbered as they come in the structure. The real crystal's pattern can be another.", "It isn't an altermagnet, since a translation takes one spin's atoms to the other's, which makes the two spins' bands the same at every k-point. None of the orders that were searched is one.", "The remaining notes are on the crystal's structure and ground state.", "In its magnetic order, a distortion strains the crystal by up to 0.6% and shifts atoms by up to 0.08 Å, which is averaged out in the structure that is given."]}}